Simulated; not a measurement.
{"series": "Dopants on 6.25% of the Te sites of 2H-MoTe₂ (1.6×10²¹ cm⁻³)", "what_changes": "the dopant", "about": "These values are gathered from the members' own records, and the series may have further members that aren't given here. A pair of members is compared in the methods that have both. The methods disagree on it if two put it in opposite orders, each by more than any stated margin, and it's otherwise too close to tell if one is within that margin. Signs are counted likewise. A percentage is null where the mean size is within the margin. Agreement between methods doesn't show that they're right.", "quantities": [{"quantity": "free electrons for each dopant, with holes negative", "methods_and_checks": ["Plane-wave PAW calculations in VASP 6.6.1 (our patched build) of ordered supercells with the undoped lattice, on r²SCAN's structures (with rVV10 in a layered host), with no spin–orbit coupling. Our own script unfolds their bands onto the host's."], "members": [{"member": "N", "HSE06": 0.0, "r²SCAN": 0.0, "TASK": 0.0, "LAK": 0.0}, {"member": "O", "note": "In HSE06, r²SCAN, TASK and LAK other states lie between the host's edges, so the cell's own gap is narrower.", "HSE06": 0.0, "r²SCAN": 0.0, "TASK": 0.0, "LAK": 0.0}, {"member": "F", "note": "Another site or form lies close, and the other methods might prefer it. In HSE06, r²SCAN, TASK and LAK it has a moment. In TASK a band edge isn't well defined.", "HSE06": 0.0, "r²SCAN": 0.0, "TASK": 0.0, "LAK": 0.0}, {"member": "P", "note": "In HSE06, r²SCAN, TASK and LAK its carriers are neither clearly free nor clearly bound. In HSE06, r²SCAN, TASK and LAK a band edge isn't well defined."}, {"member": "S", "note": "In HSE06, r²SCAN and LAK a band edge isn't well defined. In TASK other states lie between the host's edges, so the cell's own gap is narrower.", "HSE06": 0.0, "r²SCAN": 0.0, "TASK": 0.0, "LAK": 0.0}, {"member": "As", "note": "In HSE06, r²SCAN, TASK and LAK its carriers are neither clearly free nor clearly bound. In HSE06, r²SCAN, TASK and LAK a band edge isn't well defined."}, {"member": "Se", "note": "In TASK a band edge isn't well defined.", "HSE06": 0.0, "r²SCAN": 0.0, "TASK": 0.0, "LAK": 0.0}, {"member": "Br", "note": "It lowers its site's symmetry to the point group m. Another site or form lies close, and the other methods might prefer it. In HSE06, r²SCAN, TASK and LAK it has a moment. In r²SCAN its carriers are neither clearly free nor clearly bound. In HSE06, r²SCAN, TASK and LAK a band edge isn't well defined.", "HSE06": 0.0, "TASK": 0.0, "LAK": 0.0}, {"member": "Sb", "note": "In HSE06, r²SCAN and LAK its carriers are neither clearly free nor clearly bound. In HSE06, r²SCAN and LAK a band edge isn't well defined. In TASK it mixes so much with the band that its mass is rough.", "TASK": -1.0}, {"member": "I", "note": "Another site or form lies close, and the other methods might prefer it. In HSE06, r²SCAN, TASK and LAK its carriers are neither clearly free nor clearly bound. In HSE06, r²SCAN, TASK and LAK a band edge isn't well defined."}], "agreement": {"margin": 0.15, "all methods": {"on_each_member's_sign": {"agree": 0, "disagree": 0, "too_close_to_tell": 6}, "on_each_pair's_order": {"agree": 0, "disagree": 0, "too_close_to_tell": 15}}, "HSE06 against TASK": {"on_each_member's_sign": {"agree": 0, "disagree": 0, "too_close_to_tell": 6}, "on_each_pair's_order": {"agree": 0, "disagree": 0, "too_close_to_tell": 15}, "mean_difference": 0.0, "mean_absolute_difference_as_percent_of_the_mean_size": null, "mean_absolute_difference_in_changes_between_members_as_percent_of_their_mean_size": null}, "LAK against TASK": {"on_each_member's_sign": {"agree": 0, "disagree": 0, "too_close_to_tell": 6}, "on_each_pair's_order": {"agree": 0, "disagree": 0, "too_close_to_tell": 15}, "mean_difference": 0.0, "mean_absolute_difference_as_percent_of_the_mean_size": null, "mean_absolute_difference_in_changes_between_members_as_percent_of_their_mean_size": null}, "r²SCAN against TASK": {"on_each_member's_sign": {"agree": 0, "disagree": 0, "too_close_to_tell": 5}, "on_each_pair's_order": {"agree": 0, "disagree": 0, "too_close_to_tell": 10}, "mean_difference": 0.0, "mean_absolute_difference_as_percent_of_the_mean_size": null, "mean_absolute_difference_in_changes_between_members_as_percent_of_their_mean_size": null}}}, {"quantity": "the change in the gap between the host's band edges, at the undoped lattice, in eV", "methods_and_checks": ["Plane-wave PAW calculations in VASP 6.6.1 (our patched build) of ordered supercells with the undoped lattice, on r²SCAN's structures (with rVV10 in a layered host), with no spin–orbit coupling. Our own script unfolds their bands onto the host's. None of these functionals has the carriers' dynamical screening, which narrows a real doped crystal's gap, and only the hybrid has part of their exchange. The gap's narrowing by carriers missed our check: for Si in β-Ga₂O₃ and Zn in GaAs, HSE06 gave only about 12% of that inferred from measurements, and the meta-GGAs about 5%. For 11 isovalent dopants in tetrahedral hosts and In₂O₃, HSE06's change of gap, with the lattice free, always had the measured sign, and a median error of 0.02 eV, or 18% (15 to 34% in the meta-GGAs). It missed our check on the differences between one host's dopants. The array's shape matters. For 147 dopants in two shapes of cell, scaled to one concentration, r²SCAN's change of gap differed by a median of 0.012 eV (28% of it), and for one in ten by over 0.04 eV, or more than its own size. The edges are the host's own, at Γ and at 0.58 of the way from Γ to K, and each is the mean of any states that the dopant splits, at one k-point of the cell. Its own states, a split-off one or another valley may lie further into the gap."], "members": [{"member": "N", "HSE06": 0.529, "r²SCAN": 0.485, "TASK": 0.465, "LAK": 0.486}, {"member": "O", "note": "In HSE06, r²SCAN, TASK and LAK other states lie between the host's edges, so the cell's own gap is narrower.", "HSE06": -0.193, "r²SCAN": -0.21, "TASK": -0.25, "LAK": -0.207}, {"member": "F", "note": "Another site or form lies close, and the other methods might prefer it. In HSE06, r²SCAN, TASK and LAK it has a moment. In TASK a band edge isn't well defined.", "HSE06": 0.372, "r²SCAN": 0.3, "LAK": 0.317}, {"member": "P", "note": "In HSE06, r²SCAN, TASK and LAK its carriers are neither clearly free nor clearly bound. In HSE06, r²SCAN, TASK and LAK a band edge isn't well defined."}, {"member": "S", "note": "In HSE06, r²SCAN and LAK a band edge isn't well defined. In TASK other states lie between the host's edges, so the cell's own gap is narrower.", "TASK": 0.003}, {"member": "As", "note": "In HSE06, r²SCAN, TASK and LAK its carriers are neither clearly free nor clearly bound. In HSE06, r²SCAN, TASK and LAK a band edge isn't well defined."}, {"member": "Se", "note": "In TASK a band edge isn't well defined.", "HSE06": -0.005, "r²SCAN": -0.015, "LAK": -0.015}, {"member": "Br", "note": "It lowers its site's symmetry to the point group m. Another site or form lies close, and the other methods might prefer it. In HSE06, r²SCAN, TASK and LAK it has a moment. In r²SCAN its carriers are neither clearly free nor clearly bound. In HSE06, r²SCAN, TASK and LAK a band edge isn't well defined."}, {"member": "Sb", "note": "In HSE06, r²SCAN and LAK its carriers are neither clearly free nor clearly bound. In HSE06, r²SCAN and LAK a band edge isn't well defined. In TASK it mixes so much with the band that its mass is rough.", "TASK": -0.262}, {"member": "I", "note": "Another site or form lies close, and the other methods might prefer it. In HSE06, r²SCAN, TASK and LAK its carriers are neither clearly free nor clearly bound. In HSE06, r²SCAN, TASK and LAK a band edge isn't well defined."}], "agreement": {"margin": 0.01, "all methods": {"on_each_member's_sign": {"agree": 3, "disagree": 0, "too_close_to_tell": 1}, "on_each_pair's_order": {"agree": 6, "disagree": 0}}, "r²SCAN against HSE06": {"on_each_member's_sign": {"agree": 3, "disagree": 0, "too_close_to_tell": 1}, "on_each_pair's_order": {"agree": 6, "disagree": 0}, "mean_difference": -0.0358, "mean_absolute_difference_as_percent_of_the_mean_size": 13.0, "mean_absolute_difference_in_changes_between_members_as_percent_of_their_mean_size": 8.4}, "TASK against HSE06": {"on_each_member's_sign": {"agree": 2, "disagree": 0}, "on_each_pair's_order": {"agree": 1, "disagree": 0}, "mean_difference": -0.0605, "mean_absolute_difference_as_percent_of_the_mean_size": 16.8, "mean_absolute_difference_in_changes_between_members_as_percent_of_their_mean_size": 1.0}, "LAK against HSE06": {"on_each_member's_sign": {"agree": 3, "disagree": 0, "too_close_to_tell": 1}, "on_each_pair's_order": {"agree": 6, "disagree": 0}, "mean_difference": -0.0305, "mean_absolute_difference_as_percent_of_the_mean_size": 11.1, "mean_absolute_difference_in_changes_between_members_as_percent_of_their_mean_size": 6.4}}}, {"quantity": "the change in the gap once the lattice is free, in eV", "methods_and_checks": ["Plane-wave PAW calculations in VASP 6.6.1 (our patched build) of ordered supercells with the undoped lattice, on r²SCAN's structures (with rVV10 in a layered host), with no spin–orbit coupling. Our own script unfolds their bands onto the host's. None of these functionals has the carriers' dynamical screening, which narrows a real doped crystal's gap, and only the hybrid has part of their exchange. The gap's narrowing by carriers missed our check: for Si in β-Ga₂O₃ and Zn in GaAs, HSE06 gave only about 12% of that inferred from measurements, and the meta-GGAs about 5%. For 11 isovalent dopants in tetrahedral hosts and In₂O₃, HSE06's change of gap, with the lattice free, always had the measured sign, and a median error of 0.02 eV, or 18% (15 to 34% in the meta-GGAs). It missed our check on the differences between one host's dopants. The array's shape matters. For 147 dopants in two shapes of cell, scaled to one concentration, r²SCAN's change of gap differed by a median of 0.012 eV (28% of it), and for one in ten by over 0.04 eV, or more than its own size. The edges are the host's own, at Γ and at 0.58 of the way from Γ to K, and each is the mean of any states that the dopant splits, at one k-point of the cell. Its own states, a split-off one or another valley may lie further into the gap. To that is added the undoped host's change of gap, in r²SCAN+rVV10, under the strain that would free the doped cell."], "members": [{"member": "N", "HSE06": 0.569, "r²SCAN": 0.526, "TASK": 0.506, "LAK": 0.526}, {"member": "O", "note": "In HSE06, r²SCAN, TASK and LAK other states lie between the host's edges, so the cell's own gap is narrower.", "HSE06": -0.117, "r²SCAN": -0.134, "TASK": -0.174, "LAK": -0.132}, {"member": "F", "note": "Another site or form lies close, and the other methods might prefer it. In HSE06, r²SCAN, TASK and LAK it has a moment. In TASK a band edge isn't well defined.", "HSE06": 0.42, "r²SCAN": 0.348, "LAK": 0.366}, {"member": "P", "note": "In HSE06, r²SCAN, TASK and LAK its carriers are neither clearly free nor clearly bound. In HSE06, r²SCAN, TASK and LAK a band edge isn't well defined."}, {"member": "S", "note": "In HSE06, r²SCAN and LAK a band edge isn't well defined. In TASK other states lie between the host's edges, so the cell's own gap is narrower.", "TASK": 0.018}, {"member": "As", "note": "In HSE06, r²SCAN, TASK and LAK its carriers are neither clearly free nor clearly bound. In HSE06, r²SCAN, TASK and LAK a band edge isn't well defined."}, {"member": "Se", "note": "In TASK a band edge isn't well defined.", "HSE06": -0.003, "r²SCAN": -0.013, "LAK": -0.013}, {"member": "Br", "note": "It lowers its site's symmetry to the point group m. Another site or form lies close, and the other methods might prefer it. In HSE06, r²SCAN, TASK and LAK it has a moment. In r²SCAN its carriers are neither clearly free nor clearly bound. In HSE06, r²SCAN, TASK and LAK a band edge isn't well defined."}, {"member": "Sb", "note": "In HSE06, r²SCAN and LAK its carriers are neither clearly free nor clearly bound. In HSE06, r²SCAN and LAK a band edge isn't well defined. In TASK it mixes so much with the band that its mass is rough.", "TASK": -0.374}, {"member": "I", "note": "Another site or form lies close, and the other methods might prefer it. In HSE06, r²SCAN, TASK and LAK its carriers are neither clearly free nor clearly bound. In HSE06, r²SCAN, TASK and LAK a band edge isn't well defined."}], "agreement": {"margin": 0.01, "all methods": {"on_each_member's_sign": {"agree": 3, "disagree": 0, "too_close_to_tell": 1}, "on_each_pair's_order": {"agree": 6, "disagree": 0}}, "r²SCAN against HSE06": {"on_each_member's_sign": {"agree": 3, "disagree": 0, "too_close_to_tell": 1}, "on_each_pair's_order": {"agree": 6, "disagree": 0}, "mean_difference": -0.0355, "mean_absolute_difference_as_percent_of_the_mean_size": 12.8, "mean_absolute_difference_in_changes_between_members_as_percent_of_their_mean_size": 8.5}, "TASK against HSE06": {"on_each_member's_sign": {"agree": 2, "disagree": 0}, "on_each_pair's_order": {"agree": 1, "disagree": 0}, "mean_difference": -0.06, "mean_absolute_difference_as_percent_of_the_mean_size": 17.5, "mean_absolute_difference_in_changes_between_members_as_percent_of_their_mean_size": 0.9}, "LAK against HSE06": {"on_each_member's_sign": {"agree": 3, "disagree": 0, "too_close_to_tell": 1}, "on_each_pair's_order": {"agree": 6, "disagree": 0}, "mean_difference": -0.0305, "mean_absolute_difference_as_percent_of_the_mean_size": 11.0, "mean_absolute_difference_in_changes_between_members_as_percent_of_their_mean_size": 6.4}}}, {"quantity": "the lattice's mean linear strain over the dopants' density, in Å³", "methods_and_checks": [{"for": ["N", "O", "F", "P", "S", "Se", "Br", "I"], "about": "r²SCAN+rVV10 in VASP 6.6.1 (our patched build): the stress of an ordered supercell, relaxed at the undoped lattice, over the host's stiffness. Against measured lattices, for 17 dopants in Si, Ge, diamond, GaAs, GaSb and two oxides, the median error in the strain over the dopants' density was 0.25 Å³, or 9%, with every sign right, which passed our check. In those oxides, Nb's in SrTiO₃ was 1% too large, and Sn's in In₂O₃ 37% too small. It has no layered host."}, {"for": ["As", "Sb"], "about": "r²SCAN+rVV10 in VASP 6.6.1 (our patched build): the stress of an ordered supercell, relaxed at the undoped lattice, over the host's stiffness. Against measured lattices, for 17 dopants in Si, Ge, diamond, GaAs, GaSb and two oxides, the median error in the strain over the dopants' density was 0.25 Å³, or 9%, with every sign right, which passed our check. In those oxides, Nb's in SrTiO₃ was 1% too large, and Sn's in In₂O₃ 37% too small. It has no layered host. "}], "members": [{"member": "N", "r²SCAN+rVV10": -4.01}, {"member": "O", "note": "In HSE06, r²SCAN, TASK and LAK other states lie between the host's edges, so the cell's own gap is narrower.", "r²SCAN+rVV10": -4.93}, {"member": "F", "note": "Another site or form lies close, and the other methods might prefer it. In HSE06, r²SCAN, TASK and LAK it has a moment. In TASK a band edge isn't well defined.", "r²SCAN+rVV10": -4.85}, {"member": "P", "note": "In HSE06, r²SCAN, TASK and LAK its carriers are neither clearly free nor clearly bound. In HSE06, r²SCAN, TASK and LAK a band edge isn't well defined.", "r²SCAN+rVV10": -3.95}, {"member": "S", "note": "In HSE06, r²SCAN and LAK a band edge isn't well defined. In TASK other states lie between the host's edges, so the cell's own gap is narrower.", "r²SCAN+rVV10": -3.23}, {"member": "As", "note": "In HSE06, r²SCAN, TASK and LAK its carriers are neither clearly free nor clearly bound. In HSE06, r²SCAN, TASK and LAK a band edge isn't well defined.", "r²SCAN+rVV10": -3.98}, {"member": "Se", "note": "In TASK a band edge isn't well defined.", "r²SCAN+rVV10": -2.23}, {"member": "Br", "note": "It lowers its site's symmetry to the point group m. Another site or form lies close, and the other methods might prefer it. In HSE06, r²SCAN, TASK and LAK it has a moment. In r²SCAN its carriers are neither clearly free nor clearly bound. In HSE06, r²SCAN, TASK and LAK a band edge isn't well defined.", "r²SCAN+rVV10": -0.35}, {"member": "Sb", "note": "In HSE06, r²SCAN and LAK its carriers are neither clearly free nor clearly bound. In HSE06, r²SCAN and LAK a band edge isn't well defined. In TASK it mixes so much with the band that its mass is rough.", "r²SCAN+rVV10": -2.84}, {"member": "I", "note": "Another site or form lies close, and the other methods might prefer it. In HSE06, r²SCAN, TASK and LAK its carriers are neither clearly free nor clearly bound. In HSE06, r²SCAN, TASK and LAK a band edge isn't well defined.", "r²SCAN+rVV10": 0.53}]}, {"quantity": "the strain across c over the dopants' density, in Å³", "methods_and_checks": [{"for": ["N", "O", "F", "P", "S", "Se", "Br", "I"], "about": "r²SCAN+rVV10 in VASP 6.6.1 (our patched build): the stress of an ordered supercell, relaxed at the undoped lattice, over the host's stiffness. Against measured lattices, for 17 dopants in Si, Ge, diamond, GaAs, GaSb and two oxides, the median error in the strain over the dopants' density was 0.25 Å³, or 9%, with every sign right, which passed our check. In those oxides, Nb's in SrTiO₃ was 1% too large, and Sn's in In₂O₃ 37% too small. It has no layered host."}, {"for": ["As", "Sb"], "about": "r²SCAN+rVV10 in VASP 6.6.1 (our patched build): the stress of an ordered supercell, relaxed at the undoped lattice, over the host's stiffness. Against measured lattices, for 17 dopants in Si, Ge, diamond, GaAs, GaSb and two oxides, the median error in the strain over the dopants' density was 0.25 Å³, or 9%, with every sign right, which passed our check. In those oxides, Nb's in SrTiO₃ was 1% too large, and Sn's in In₂O₃ 37% too small. It has no layered host. "}], "members": [{"member": "N", "r²SCAN+rVV10": -6.72}, {"member": "O", "note": "In HSE06, r²SCAN, TASK and LAK other states lie between the host's edges, so the cell's own gap is narrower.", "r²SCAN+rVV10": -9.48}, {"member": "F", "note": "Another site or form lies close, and the other methods might prefer it. In HSE06, r²SCAN, TASK and LAK it has a moment. In TASK a band edge isn't well defined.", "r²SCAN+rVV10": -8.11}, {"member": "P", "note": "In HSE06, r²SCAN, TASK and LAK its carriers are neither clearly free nor clearly bound. In HSE06, r²SCAN, TASK and LAK a band edge isn't well defined.", "r²SCAN+rVV10": -1.45}, {"member": "S", "note": "In HSE06, r²SCAN and LAK a band edge isn't well defined. In TASK other states lie between the host's edges, so the cell's own gap is narrower.", "r²SCAN+rVV10": -4.6}, {"member": "As", "note": "In HSE06, r²SCAN, TASK and LAK its carriers are neither clearly free nor clearly bound. In HSE06, r²SCAN, TASK and LAK a band edge isn't well defined.", "r²SCAN+rVV10": -0.21}, {"member": "Se", "note": "In TASK a band edge isn't well defined.", "r²SCAN+rVV10": -2.77}, {"member": "Br", "note": "It lowers its site's symmetry to the point group m. Another site or form lies close, and the other methods might prefer it. In HSE06, r²SCAN, TASK and LAK it has a moment. In r²SCAN its carriers are neither clearly free nor clearly bound. In HSE06, r²SCAN, TASK and LAK a band edge isn't well defined.", "r²SCAN+rVV10": 0.07}, {"member": "Sb", "note": "In HSE06, r²SCAN and LAK its carriers are neither clearly free nor clearly bound. In HSE06, r²SCAN and LAK a band edge isn't well defined. In TASK it mixes so much with the band that its mass is rough.", "r²SCAN+rVV10": 1.85}, {"member": "I", "note": "Another site or form lies close, and the other methods might prefer it. In HSE06, r²SCAN, TASK and LAK its carriers are neither clearly free nor clearly bound. In HSE06, r²SCAN, TASK and LAK a band edge isn't well defined.", "r²SCAN+rVV10": -0.51}]}, {"quantity": "the strain along c over the dopants' density, in Å³", "methods_and_checks": [{"for": ["N", "O", "F", "P", "S", "Se", "Br", "I"], "about": "r²SCAN+rVV10 in VASP 6.6.1 (our patched build): the stress of an ordered supercell, relaxed at the undoped lattice, over the host's stiffness. Against measured lattices, for 17 dopants in Si, Ge, diamond, GaAs, GaSb and two oxides, the median error in the strain over the dopants' density was 0.25 Å³, or 9%, with every sign right, which passed our check. In those oxides, Nb's in SrTiO₃ was 1% too large, and Sn's in In₂O₃ 37% too small. It has no layered host."}, {"for": ["As", "Sb"], "about": "r²SCAN+rVV10 in VASP 6.6.1 (our patched build): the stress of an ordered supercell, relaxed at the undoped lattice, over the host's stiffness. Against measured lattices, for 17 dopants in Si, Ge, diamond, GaAs, GaSb and two oxides, the median error in the strain over the dopants' density was 0.25 Å³, or 9%, with every sign right, which passed our check. In those oxides, Nb's in SrTiO₃ was 1% too large, and Sn's in In₂O₃ 37% too small. It has no layered host. "}], "members": [{"member": "N", "r²SCAN+rVV10": 1.41}, {"member": "O", "note": "In HSE06, r²SCAN, TASK and LAK other states lie between the host's edges, so the cell's own gap is narrower.", "r²SCAN+rVV10": 4.18}, {"member": "F", "note": "Another site or form lies close, and the other methods might prefer it. In HSE06, r²SCAN, TASK and LAK it has a moment. In TASK a band edge isn't well defined.", "r²SCAN+rVV10": 1.68}, {"member": "P", "note": "In HSE06, r²SCAN, TASK and LAK its carriers are neither clearly free nor clearly bound. In HSE06, r²SCAN, TASK and LAK a band edge isn't well defined.", "r²SCAN+rVV10": -8.96}, {"member": "S", "note": "In HSE06, r²SCAN and LAK a band edge isn't well defined. In TASK other states lie between the host's edges, so the cell's own gap is narrower.", "r²SCAN+rVV10": -0.49}, {"member": "As", "note": "In HSE06, r²SCAN, TASK and LAK its carriers are neither clearly free nor clearly bound. In HSE06, r²SCAN, TASK and LAK a band edge isn't well defined.", "r²SCAN+rVV10": -11.5}, {"member": "Se", "note": "In TASK a band edge isn't well defined.", "r²SCAN+rVV10": -1.15}, {"member": "Br", "note": "It lowers its site's symmetry to the point group m. Another site or form lies close, and the other methods might prefer it. In HSE06, r²SCAN, TASK and LAK it has a moment. In r²SCAN its carriers are neither clearly free nor clearly bound. In HSE06, r²SCAN, TASK and LAK a band edge isn't well defined.", "r²SCAN+rVV10": -1.17}, {"member": "Sb", "note": "In HSE06, r²SCAN and LAK its carriers are neither clearly free nor clearly bound. In HSE06, r²SCAN and LAK a band edge isn't well defined. In TASK it mixes so much with the band that its mass is rough.", "r²SCAN+rVV10": -12.2}, {"member": "I", "note": "Another site or form lies close, and the other methods might prefer it. In HSE06, r²SCAN, TASK and LAK its carriers are neither clearly free nor clearly bound. In HSE06, r²SCAN, TASK and LAK a band edge isn't well defined.", "r²SCAN+rVV10": 2.62}]}, {"quantity": "the gap between the cell's own filled and empty bands, at the undoped lattice, in eV", "methods_and_checks": ["Plane-wave PAW calculations in VASP 6.6.1 (our patched build) of ordered supercells with the undoped lattice, on r²SCAN's structures (with rVV10 in a layered host), with no spin–orbit coupling. Our own script unfolds their bands onto the host's. It's over the k-points that were run, and counts the dopant's own bands. It's negative where they overlap, and isn't given where the carriers are clearly free or a band is partly filled."], "members": [{"member": "O", "note": "In HSE06, r²SCAN, TASK and LAK other states lie between the host's edges, so the cell's own gap is narrower.", "HSE06": 0.5, "r²SCAN": 0.216, "TASK": 0.292, "LAK": 0.294}, {"member": "F", "note": "Another site or form lies close, and the other methods might prefer it. In HSE06, r²SCAN, TASK and LAK it has a moment. In TASK a band edge isn't well defined."}, {"member": "P", "note": "In HSE06, r²SCAN, TASK and LAK its carriers are neither clearly free nor clearly bound. In HSE06, r²SCAN, TASK and LAK a band edge isn't well defined."}, {"member": "S", "note": "In HSE06, r²SCAN and LAK a band edge isn't well defined. In TASK other states lie between the host's edges, so the cell's own gap is narrower.", "HSE06": 1.02, "r²SCAN": 0.705, "TASK": 0.801, "LAK": 0.787}, {"member": "As", "note": "In HSE06, r²SCAN, TASK and LAK its carriers are neither clearly free nor clearly bound. In HSE06, r²SCAN, TASK and LAK a band edge isn't well defined."}, {"member": "Se", "note": "In TASK a band edge isn't well defined.", "HSE06": 1.176, "r²SCAN": 0.863, "TASK": 0.97, "LAK": 0.927}, {"member": "Br", "note": "It lowers its site's symmetry to the point group m. Another site or form lies close, and the other methods might prefer it. In HSE06, r²SCAN, TASK and LAK it has a moment. In r²SCAN its carriers are neither clearly free nor clearly bound. In HSE06, r²SCAN, TASK and LAK a band edge isn't well defined.", "HSE06": 0.672, "r²SCAN": 0.015, "TASK": 0.17, "LAK": 0.256}, {"member": "Sb", "note": "In HSE06, r²SCAN and LAK its carriers are neither clearly free nor clearly bound. In HSE06, r²SCAN and LAK a band edge isn't well defined. In TASK it mixes so much with the band that its mass is rough."}, {"member": "I", "note": "Another site or form lies close, and the other methods might prefer it. In HSE06, r²SCAN, TASK and LAK its carriers are neither clearly free nor clearly bound. In HSE06, r²SCAN, TASK and LAK a band edge isn't well defined."}], "agreement": {"margin": 0.01, "all methods": {"on_each_member's_sign": {"agree": 4, "disagree": 0}, "on_each_pair's_order": {"agree": 5, "disagree": 1}}, "r²SCAN against HSE06": {"on_each_member's_sign": {"agree": 4, "disagree": 0}, "on_each_pair's_order": {"agree": 5, "disagree": 1}, "mean_difference": -0.392, "mean_absolute_difference_as_percent_of_the_mean_size": 46.6, "mean_absolute_difference_in_changes_between_members_as_percent_of_their_mean_size": 47.2}, "TASK against HSE06": {"on_each_member's_sign": {"agree": 4, "disagree": 0}, "on_each_pair's_order": {"agree": 5, "disagree": 1}, "mean_difference": -0.284, "mean_absolute_difference_as_percent_of_the_mean_size": 33.7, "mean_absolute_difference_in_changes_between_members_as_percent_of_their_mean_size": 37.8}, "LAK against HSE06": {"on_each_member's_sign": {"agree": 4, "disagree": 0}, "on_each_pair's_order": {"agree": 5, "disagree": 1}, "mean_difference": -0.276, "mean_absolute_difference_as_percent_of_the_mean_size": 32.8, "mean_absolute_difference_in_changes_between_members_as_percent_of_their_mean_size": 27.2}}}]}